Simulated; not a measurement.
{"formula": "YNi3Ga2", "space_group": "P6/mmm", "property": "relaxed structure and formation energy", "method": {"name": "r²SCAN", "program": "dft", "known_error": "On alloys and other crystals with few anions or none in our tests, it missed measured formation enthalpies by 0.05 eV per atom and volumes by 1.5% on average. Its competing phases and elements may have used any of our builds. Put on one zero, their energies agreed within 0.13 meV per atom in nine of ten, but about one magnetic run in fifty ended in another state."}, "notes": ["A learned potential took the relaxation's first steps, and DFT finished it. No distortion of lower symmetry was looked for, except any that an order of spins or orbitals brings, so the crystal may be unstable against one.", "The hull is built from a list of measured and predicted phases of these elements, in the same method. Most of those were relaxed by a learned potential and then loosely by DFT, which in a few left the potential's cell as it was.", "In our tests the cohesive energies of 22 transition metals missed by 0.4 eV per atom on average, and a compound carries its elements' errors in proportion.", "The states at the Fermi level are averaged over about 0.1 eV.", "A crystal with this formula and space group has been made, but this one began from another, predicted structure, and needn't have the same arrangement of atoms.", "The formation energy is relative to hcp Y (ferromagnetic in r²SCAN, unlike the real metal; the moments lower that metal by about 40 meV per Y atom), ferromagnetic fcc Ni and α-Ga."], "structure": {"cell": {"a": 5.182, "c": 3.773}, "sites": [["Y", "1a", 0, 0, 0], ["Ni", "3g", 0.5, 0, 0.5], ["Ga", "2c", "1/3", "2/3", 0]], "relaxed_in": "r²SCAN", "before_relaxation": {"source": "a calculated one from the Alexandria database", "space_group": "P6/mmm", "cell": {"a": 5.224, "c": 3.833}, "sites": [["Y", "1a", 0, 0, 0], ["Ni", "3g", 0.5, 0, 0.5], ["Ga", "2c", "1/3", "2/3", 0]]}}, "values": {"formation_energy_eV_per_atom": -0.558, "energy_above_hull_meV_per_atom": 9, "cohesive_energy_eV_per_atom": 4.52, "band_gap_eV": 0.0, "states_at_fermi_level_per_eV_per_atom": 0.5, "unenhanced_sommerfeld_coefficient_mJ_per_K2_per_mol_of_atoms": 1.17, "density_g_per_cm3": 7.65, "volume_Å3_per_atom": 14.62, "magnetic_order": "none", "dimensions_of_bonding": 3, "is_polar": false, "nearest_neighbours_Å": {"Ni–Ga": 2.41, "Y–Ga": 2.99}, "neighbours": {"Y": "6 Ga at 2.99 Å, 12 Ni at 3.21 Å and 2 Y at 3.77 Å", "Ni": "4 Ga at 2.41 Å, 4 Ni at 2.59 Å and 4 Y at 3.21 Å [icosahedron]", "Ga": "6 Ni at 2.41 Å, 3 Y at 2.99 Å and 3 Ga at 2.99 Å"}, "lowest_mixture_of_other_formulas": [{"formula": "Y2Ni5Ga5", "space_group": "Pm", "share_of_atoms": 0.667, "formation_energy_eV_per_atom": -0.579, "structure_is_by_analogy": true}, {"formula": "YNi4Ga", "space_group": "Cmmm", "share_of_atoms": 0.333, "formation_energy_eV_per_atom": -0.466, "structure_is_by_analogy": true}], "energy_above_that_mixture_meV_per_atom": -16}, "notes_on_the_results": {"notes": ["The crystal lies 9 meV per atom above another structure of this formula, one built by analogy with a form of TbNi₃Ga₂, in space group P-62m. That structure has a formation energy of −0.566 eV per atom and 14.8 Å³ per atom, and is listed with 18 atoms in its primitive cell. On its own mesh of k-points, that structure's gap is zero in r²SCAN.", "Another structure of this formula, a measured one (COD 1523637) in space group P6/mmm too, lies 5 meV per atom above the crystal, which counts as a tie, and has nearly the same volume.", "No lower state came from starting with parallel spins."]}, "run_times": {"relaxation_and_ground_state": ["The learned potential PET-OMat, first guess at the structure, which DFT may not use (6 atoms): 8 s on 4 vCPUs (Intel Xeon).", "r²SCAN single point, 5 runs (6 atoms): from 8 s (441 k-points, light settings) to 14 s (1,300 k-points) on 4 vCPUs (Intel Xeon), summing to 56 s.", "r²SCAN relaxation (6 atoms, 490 k-points, 5 steps): 13 s on 4 vCPUs (Intel Xeon).", "r²SCAN relaxation (6 atoms, 1,300 k-points, 4 steps): 7 s on 16 vCPUs (Intel Xeon).", "r²SCAN single point with band energies (6 atoms, 704 k-points, bands at 213 k-points): 11 s on 4 vCPUs (Intel Xeon).", "Together these used 7.7 vCPU-minutes."]}}